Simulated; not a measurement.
{"formula": "ZrNiGa", "space_group": "P-62m", "property": "shifts of the vibrations at Γ with pressure", "method": {"name": "harmonic modes at Γ, from force constants by perturbation theory in r²SCAN, in cells with 2% less and more volume, with the shape and atoms relaxed", "program": "The DFT code, with our own scripts for the modes and their slopes", "known_error": "In our only test on a metal, Sb, the slope was nearly twice the measured one, while in 14 insulators without moments, half of 62 measured slopes, all under 10 cm⁻¹ per GPa, were met within 0.4."}, "notes": ["A Grüneisen parameter is −d ln ν/d ln V, and a slope is that times the frequency over the bulk modulus, both at zero pressure and 0 K.", "In our tests, two codes' Grüneisen parameters differed by up to 0.15 for lines above 170 cm⁻¹, and mostly by up to 0.4 for those from 90 to 150, and none under 90 was compared. For a line near 90 cm⁻¹ that pressure softens fast, they were −5.9 and −4.4.", "In our tests on 20 non-magnetic metals in r²SCAN, 1.5 times the k-points along each axis changed the highest line's Grüneisen parameter by 3% or less in 18, and by 10 and 14% in the other two.", "The k-points can move a metal's low modes far: in our tests a denser mesh raised one by half in one metal, and made a large imaginary one real in another."], "caution": "Some of these results are doubtful; see the notes after them.", "structure": {"cell": {"a": 6.851, "c": 3.441}, "sites": [["Zr", "3f", 0.4032, 0, 0], ["Ni", "1a", 0, 0, 0], ["Ni", "2d", "1/3", "2/3", 0.5], ["Ga", "3g", 0.7415, 0, 0.5]], "relaxed_in": "r²SCAN", "starting_structure": "a calculated one from the Materials Project"}, "values": {"highest_mode_slope_cm-1_per_GPa": 3.3, "highest_mode_gruneisen_parameter": 2.11, "least_gruneisen_parameter_of_modes_from_50_cm-1": 1.2, "modes": [{"frequency_cm-1": 127, "symmetry": "A1′", "allowed_in": "Raman", "gruneisen_parameter": 1.9, "slope_cm-1_per_GPa": 1.6, "kinetic_energy_and_motion": "Zr 64%, Ga 36%"}, {"frequency_cm-1": 135, "symmetry": "A2′", "allowed_in": "neither Raman nor infrared", "gruneisen_parameter": 1.8, "slope_cm-1_per_GPa": 1.5, "kinetic_energy_and_motion": "Ga 65%, Zr 35%"}, {"frequency_cm-1": 138, "symmetry": "E″", "allowed_in": "Raman", "gruneisen_parameter": 2.1, "slope_cm-1_per_GPa": 1.9, "kinetic_energy_and_motion": "Zr 86%"}, {"frequency_cm-1": 140, "symmetry": "E′", "allowed_in": "Raman and infrared", "gruneisen_parameter": 1.4, "slope_cm-1_per_GPa": 1.3, "kinetic_energy_and_motion": "Ga 39%, Zr 33%, Ni 27%"}, {"frequency_cm-1": 157, "symmetry": "A2″", "allowed_in": "infrared", "gruneisen_parameter": 1.2, "slope_cm-1_per_GPa": 1.2, "kinetic_energy_and_motion": "Ni 61%, Ga 31%"}, {"frequency_cm-1": 159, "symmetry": "E′", "allowed_in": "Raman and infrared", "gruneisen_parameter": 1.9, "slope_cm-1_per_GPa": 1.9, "kinetic_energy_and_motion": "Zr 50%, Ga 34%, Ni 17%"}, {"frequency_cm-1": 170, "symmetry": "E″", "allowed_in": "Raman", "gruneisen_parameter": 1.83, "slope_cm-1_per_GPa": 2.0, "kinetic_energy_and_motion": "Ga 86%"}, {"frequency_cm-1": 172, "symmetry": "A1″", "allowed_in": "neither Raman nor infrared", "gruneisen_parameter": 1.8, "slope_cm-1_per_GPa": 2.0, "kinetic_energy_and_motion": "Ni 100%"}, {"frequency_cm-1": 185, "symmetry": "E′", "allowed_in": "Raman and infrared", "gruneisen_parameter": 1.82, "slope_cm-1_per_GPa": 2.2, "kinetic_energy_and_motion": "Ni 78%, Zr 20%"}, {"frequency_cm-1": 196, "symmetry": "A2″", "allowed_in": "infrared", "gruneisen_parameter": 2.21, "slope_cm-1_per_GPa": 2.8, "kinetic_energy_and_motion": "Zr 49%, Ni 48%"}, {"frequency_cm-1": 204, "symmetry": "E′", "allowed_in": "Raman and infrared", "gruneisen_parameter": 2.07, "slope_cm-1_per_GPa": 2.8, "kinetic_energy_and_motion": "Ni 61%, Zr 34%"}, {"frequency_cm-1": 218, "symmetry": "E′", "allowed_in": "Raman and infrared", "gruneisen_parameter": 1.8, "slope_cm-1_per_GPa": 2.6, "kinetic_energy_and_motion": "Ni 45%, Ga 40%, Zr 15%"}, {"frequency_cm-1": 221, "symmetry": "A1′", "allowed_in": "Raman", "gruneisen_parameter": 1.91, "slope_cm-1_per_GPa": 2.8, "kinetic_energy_and_motion": "Ga 64%, Zr 36%"}, {"frequency_cm-1": 232, "symmetry": "E′", "allowed_in": "Raman and infrared", "gruneisen_parameter": 1.99, "slope_cm-1_per_GPa": 3.0, "kinetic_energy_and_motion": "Ga 48%, Ni 46%"}, {"frequency_cm-1": 234, "symmetry": "A2′", "allowed_in": "neither Raman nor infrared", "gruneisen_parameter": 1.66, "slope_cm-1_per_GPa": 2.5, "kinetic_energy_and_motion": "Zr 65%, Ga 35%"}, {"frequency_cm-1": 239, "symmetry": "A2″", "allowed_in": "infrared", "gruneisen_parameter": 2.11, "slope_cm-1_per_GPa": 3.3, "kinetic_energy_and_motion": "Ni 65%, Ga 34%"}], "bulk_modulus_GPa": 153, "percent_change_of_axes_for_1_percent_of_volume": {"a": 0.33, "c": 0.34}}, "ground_state": {"method": "r²SCAN", "program": "dft", "energy_above_hull_meV_per_atom": 0, "magnetic_order": "none"}, "notes_on_the_results": {"notes": ["If it's really a metal, free electrons largely hide the infrared lines.", "Its harmonic spectrum, by frozen waves, has a mode of 49i cm⁻¹ at A, so the crystal may distort at 0 K, and all of this is for the undistorted structure."]}, "run_times": {"this_property": ["r²SCAN relaxation in a fixed cell, 7 runs (9 atoms, 896 k-points): from 12 s (2 steps) to 19 s (4 steps) on 16 vCPUs (AMD EPYC), summing to 1.7 min.", "r²SCAN DFPT Γ-point phonons with their ground state, 3 runs (9 atoms, 896 k-points): 22 min each on 16 vCPUs (AMD EPYC), summing to 66 min.", "Together these used 18 vCPU-hours."]}}